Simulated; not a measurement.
{"series": "Core levels of the products of the adsorption of TiI4 on the metals, nitrides and oxides that meet in selective deposition", "what_changes": "the surface", "about": "These values are gathered from the members' own records, and the series may have further members that aren't given here. A pair of members is compared in the methods that have both. The methods disagree on it if two put it in opposite orders, each by more than any stated margin, and it's otherwise too close to tell if one is within that margin. Signs are counted likewise. A percentage is null where the mean size is within the margin. Agreement between methods doesn't show that they're right.", "quantities": [{"quantity": "Ti 2p3/2 binding energy from the Fermi level, in eV", "methods_and_checks": ["Plane-wave PAW DFT in VASP 6.6.1, as the difference of total energies with and without a core hole, corrected on a surface for the hole's periodic images. Each functional takes the same structure, which r²SCAN+rVV10 in our DFT code relaxed, mostly from a learned potential's proposal. Each element's binding energies are tied to one measured line, so the functionals' agreement on their size shows little, and it's their changes between members that test them. The runs have a frozen core, and on our test molecules r²SCAN's 2p shifts of Al, Si, P and S were on average 6 to 7% larger than all-electron PySCF's, by up to 0.6 eV, and some metals' were off by as large a share or more. A small shift whose initial- and final-state parts nearly cancel can be off by a larger one. A member with unlike atoms of an element gives the sort that its note names. Unless the quantity names an element, that atom can be of another element from one member to the next, as the one that binds comes first. Outside metals each face has its own zero, its vacuum level, so a change of binding energy between faces includes that of their potentials, and spectra wouldn't show it as it stands. Members can differ in their site and coverage, and their own records have the known errors."], "members": [{"member": "bare Ru(0001)", "note": "The runs have no spin, and for such a Ti cases with and without spin compare poorly."}, {"member": "Ru(0001), with a quarter layer of O in hcp hollows (2×2)", "note": "The runs have no spin, and for such a Ti cases with and without spin compare poorly.", "RPBE": 454.74, "PBEsol": 454.7}, {"member": "bare Mo(110)", "note": "The runs have no spin, and for such a Ti cases with and without spin compare poorly.", "RPBE": 453.73, "PBEsol": 453.74}, {"member": "bare W(110)", "note": "The runs have no spin, and for such a Ti cases with and without spin compare poorly.", "RPBE": 454.06, "PBEsol": 454.07}]}, {"quantity": "shift from free TiI4's Ti bonded to 4 I, in eV", "methods_and_checks": ["Plane-wave PAW DFT in VASP 6.6.1, as the difference of total energies with and without a core hole, corrected on a surface for the hole's periodic images. Each functional takes the same structure, which r²SCAN+rVV10 in our DFT code relaxed, mostly from a learned potential's proposal. Each element's binding energies are tied to one measured line, so the functionals' agreement on their size shows little, and it's their changes between members that test them. The runs have a frozen core, and on our test molecules r²SCAN's 2p shifts of Al, Si, P and S were on average 6 to 7% larger than all-electron PySCF's, by up to 0.6 eV, and some metals' were off by as large a share or more. A small shift whose initial- and final-state parts nearly cancel can be off by a larger one. A member with unlike atoms of an element gives the sort that its note names. Unless the quantity names an element, that atom can be of another element from one member to the next, as the one that binds comes first. Outside metals each face has its own zero, its vacuum level, so a change of binding energy between faces includes that of their potentials, and spectra wouldn't show it as it stands. Members can differ in their site and coverage, and their own records have the known errors."], "members": [{"member": "bare Ru(0001)", "note": "The runs have no spin, and for such a Ti cases with and without spin compare poorly.", "RPBE": -3.8, "PBEsol": -3.54}, {"member": "Ru(0001), with a quarter layer of O in hcp hollows (2×2)", "note": "The runs have no spin, and for such a Ti cases with and without spin compare poorly.", "RPBE": -3.01, "PBEsol": -2.82}, {"member": "bare Mo(110)", "note": "The runs have no spin, and for such a Ti cases with and without spin compare poorly.", "RPBE": -4.6, "PBEsol": -4.33}, {"member": "bare W(110)", "note": "The runs have no spin, and for such a Ti cases with and without spin compare poorly.", "RPBE": -4.03, "PBEsol": -3.83}]}, {"quantity": "I 3d5/2 binding energy from the Fermi level, in eV", "methods_and_checks": ["Plane-wave PAW DFT in VASP 6.6.1, as the difference of total energies with and without a core hole, corrected on a surface for the hole's periodic images. Each functional takes the same structure, which r²SCAN+rVV10 in our DFT code relaxed, mostly from a learned potential's proposal. Each element's binding energies are tied to one measured line, so the functionals' agreement on their size shows little, and it's their changes between members that test them. The runs have a frozen core, and on our test molecules r²SCAN's 2p shifts of Al, Si, P and S were on average 6 to 7% larger than all-electron PySCF's, by up to 0.6 eV, and some metals' were off by as large a share or more. A small shift whose initial- and final-state parts nearly cancel can be off by a larger one. A member with unlike atoms of an element gives the sort that its note names. Unless the quantity names an element, that atom can be of another element from one member to the next, as the one that binds comes first. Outside metals each face has its own zero, its vacuum level, so a change of binding energy between faces includes that of their potentials, and spectra wouldn't show it as it stands. Members can differ in their site and coverage, and their own records have the known errors."], "members": [{"member": "bare Ru(0001)", "note": "3d5/2 of I, bonded to 3 Ru of the surface; its sort is unchecked against measurements", "r²SCAN": 620.02, "RPBE": 620.07, "PBEsol": 620.09}, {"member": "Ru(0001), with a quarter layer of O in hcp hollows (2×2)", "note": "3d5/2 of I, bonded to 3 Ru of the surface; its sort is unchecked against measurements", "r²SCAN": 619.66, "RPBE": 619.76, "PBEsol": 619.79}, {"member": "bare Mo(110)", "note": "3d5/2 of I, bonded to 3 Mo of the surface; its sort is unchecked against measurements", "r²SCAN": 620.2, "RPBE": 620.23, "PBEsol": 620.22}, {"member": "bare W(110)", "note": "3d5/2 of I, bonded to 3 W of the surface; its sort is unchecked against measurements", "r²SCAN": 620.44, "RPBE": 620.46, "PBEsol": 620.45}], "agreement": {"margin": 0.1, "all methods": {"on_each_member's_sign": {"agree": 4, "disagree": 0}, "on_each_pair's_order": {"agree": 6, "disagree": 0}}, "RPBE against r²SCAN": {"on_each_member's_sign": {"agree": 4, "disagree": 0}, "on_each_pair's_order": {"agree": 6, "disagree": 0}, "mean_difference": 0.05, "mean_absolute_difference_as_percent_of_the_mean_size": 0.0, "mean_absolute_difference_in_changes_between_members_as_percent_of_their_mean_size": 10.3}, "PBEsol against r²SCAN": {"on_each_member's_sign": {"agree": 4, "disagree": 0}, "on_each_pair's_order": {"agree": 6, "disagree": 0}, "mean_difference": 0.0575, "mean_absolute_difference_as_percent_of_the_mean_size": 0.0, "mean_absolute_difference_in_changes_between_members_as_percent_of_their_mean_size": 16.3}}}, {"quantity": "shift from free TiI4's I bonded to Ti, in eV", "methods_and_checks": ["Plane-wave PAW DFT in VASP 6.6.1, as the difference of total energies with and without a core hole, corrected on a surface for the hole's periodic images. Each functional takes the same structure, which r²SCAN+rVV10 in our DFT code relaxed, mostly from a learned potential's proposal. Each element's binding energies are tied to one measured line, so the functionals' agreement on their size shows little, and it's their changes between members that test them. The runs have a frozen core, and on our test molecules r²SCAN's 2p shifts of Al, Si, P and S were on average 6 to 7% larger than all-electron PySCF's, by up to 0.6 eV, and some metals' were off by as large a share or more. A small shift whose initial- and final-state parts nearly cancel can be off by a larger one. A member with unlike atoms of an element gives the sort that its note names. Unless the quantity names an element, that atom can be of another element from one member to the next, as the one that binds comes first. Outside metals each face has its own zero, its vacuum level, so a change of binding energy between faces includes that of their potentials, and spectra wouldn't show it as it stands. Members can differ in their site and coverage, and their own records have the known errors."], "members": [{"member": "bare Ru(0001)", "note": "", "r²SCAN": -1.08, "RPBE": -1.14, "PBEsol": -0.91}, {"member": "Ru(0001), with a quarter layer of O in hcp hollows (2×2)", "note": "", "r²SCAN": -1.28, "RPBE": -1.3, "PBEsol": -1.08}, {"member": "bare Mo(110)", "note": "", "r²SCAN": -1.32, "RPBE": -1.4, "PBEsol": -1.22}, {"member": "bare W(110)", "note": "", "r²SCAN": -0.8, "RPBE": -0.93, "PBEsol": -0.8}], "agreement": {"margin": 0.1, "all methods": {"on_each_member's_sign": {"agree": 4, "disagree": 0}, "on_each_pair's_order": {"agree": 5, "disagree": 0, "too_close_to_tell": 1}}, "RPBE against r²SCAN": {"on_each_member's_sign": {"agree": 4, "disagree": 0}, "on_each_pair's_order": {"agree": 5, "disagree": 0, "too_close_to_tell": 1}, "mean_difference": -0.0725, "mean_absolute_difference_as_percent_of_the_mean_size": 6.5, "mean_absolute_difference_in_changes_between_members_as_percent_of_their_mean_size": 19.9}, "PBEsol against r²SCAN": {"on_each_member's_sign": {"agree": 4, "disagree": 0}, "on_each_pair's_order": {"agree": 5, "disagree": 0, "too_close_to_tell": 1}, "mean_difference": 0.118, "mean_absolute_difference_as_percent_of_the_mean_size": 10.5, "mean_absolute_difference_in_changes_between_members_as_percent_of_their_mean_size": 38.1}}}, {"quantity": "shift from the substrate's own line, of a surface atom that the species has changed, in eV", "methods_and_checks": ["Plane-wave PAW DFT in VASP 6.6.1, as the difference of total energies with and without a core hole, corrected on a surface for the hole's periodic images. Each functional takes the same structure, which r²SCAN+rVV10 in our DFT code relaxed, mostly from a learned potential's proposal. Each element's binding energies are tied to one measured line, so the functionals' agreement on their size shows little, and it's their changes between members that test them. The runs have a frozen core, and on our test molecules r²SCAN's 2p shifts of Al, Si, P and S were on average 6 to 7% larger than all-electron PySCF's, by up to 0.6 eV, and some metals' were off by as large a share or more. A small shift whose initial- and final-state parts nearly cancel can be off by a larger one. A member with unlike atoms of an element gives the sort that its note names. Unless the quantity names an element, that atom can be of another element from one member to the next, as the one that binds comes first. Outside metals each face has its own zero, its vacuum level, so a change of binding energy between faces includes that of their potentials, and spectra wouldn't show it as it stands. Members can differ in their site and coverage, and their own records have the known errors."], "members": [{"member": "bare Ru(0001)", "note": "3d5/2 of surface Ru bonded to 9 Ru, and to Ti and I of the species; its sort is unchecked against measurements", "r²SCAN": -0.3, "RPBE": -0.29, "PBEsol": -0.28}, {"member": "Ru(0001), with a quarter layer of O in hcp hollows (2×2)", "note": "3d5/2 of surface Ru bonded to O and 9 Ru, and to Ti of the species; its sort is unchecked against measurements", "r²SCAN": -0.11, "RPBE": -0.1, "PBEsol": -0.1}, {"member": "bare Mo(110)", "note": "3d5/2 of surface Mo bonded to 10 Mo, and to Ti and I of the species; its sort is unchecked against measurements", "r²SCAN": -0.34, "RPBE": -0.33, "PBEsol": -0.33}, {"member": "bare W(110)", "note": "4f7/2 of surface W bonded to 10 W, and to Ti and I of the species; its sort is unchecked against measurements", "r²SCAN": -0.29, "RPBE": -0.27, "PBEsol": -0.27}], "agreement": {"margin": 0.1, "all methods": {"on_each_member's_sign": {"agree": 3, "disagree": 0, "too_close_to_tell": 1}, "on_each_pair's_order": {"agree": 3, "disagree": 0, "too_close_to_tell": 3}}, "RPBE against r²SCAN": {"on_each_member's_sign": {"agree": 3, "disagree": 0, "too_close_to_tell": 1}, "on_each_pair's_order": {"agree": 3, "disagree": 0, "too_close_to_tell": 3}, "mean_difference": 0.0125, "mean_absolute_difference_as_percent_of_the_mean_size": 4.8, "mean_absolute_difference_in_changes_between_members_as_percent_of_their_mean_size": 4.3}, "PBEsol against r²SCAN": {"on_each_member's_sign": {"agree": 3, "disagree": 0, "too_close_to_tell": 1}, "on_each_pair's_order": {"agree": 3, "disagree": 0, "too_close_to_tell": 3}, "mean_difference": 0.015, "mean_absolute_difference_as_percent_of_the_mean_size": 5.8, "mean_absolute_difference_in_changes_between_members_as_percent_of_their_mean_size": 5.7}}}]}